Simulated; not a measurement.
{"formula": "KBa2TcO6", "space_group": "P2_1/c", "property": "spin–orbit splittings at the band edges", "method": {"name": "r²SCAN with spin–orbit coupling", "program": "dft", "known_error": "In our tests on 11 semiconductors with no atom heavier than tellurium, r²SCAN's split-off energies were typically 5% under the measured ones (in Carrier and Wei, arXiv:cond-mat/0403409), while its gaps are usually too narrow, and its spin splittings have had only one test against measurement (Sakano et al., arXiv:1205.3005)."}, "notes": ["The bands, and so the gap, were made self-consistent with spin–orbit coupling, with no atom moved.", "The crystal has an inversion, which with time reversal keeps every level twofold, so no band's spins are split.", "Coordinates of k are in the reciprocal axes of the conventional cell.", "The remaining notes are on the crystal's structure and ground state.", "The gap in r²SCAN is typically 20 to 30% too narrow, by our tests."], "structure": {"cell": {"a": 6.008, "b": 6.268, "c": 10.486, "beta": 124.96}, "sites": [["K", "2a", 0, 0, 0], ["Ba", "4e", 0.2361, 0.0505, 0.747], ["Tc", "2d", 0.5, 0, 0.5], ["O", "4e", 0.2078, 0.1652, 0.4636], ["O", "4e", 0.287, 0.748, 0.9467], ["O", "4e", 0.3757, 0.036, 0.2914]], "relaxed_in": "r²SCAN", "starting_structure": "a guess, made by putting other elements into another crystal's structure, and relaxing or resizing it with learned potentials"}, "values": {"r²SCAN_gap_without_the_coupling_eV": 1.68, "r²SCAN_gap_with_the_coupling_eV": 1.67, "valence_top_at": "near k = (0.06, 0.47, 0.28)", "conduction_bottom_at": "Γ", "valence_spin_splitting_meV": 0, "valence_spin_splitting_coefficient_α_eV_Å": 0, "conduction_spin_splitting_meV": 0, "conduction_spin_splitting_coefficient_α_eV_Å": 0}, "ground_state": {"method": "r²SCAN", "program": "dft", "energy_above_hull_meV_per_atom": 4, "magnetic_order": "none"}, "notes_on_the_results": {"notes": ["Without the coupling, neither edge is a threefold level that lies clear of the other bands, so no split-off energy is given."]}, "run_times": {"this_property": ["r²SCAN+SOC single point with band energies (20 atoms, 36 k-points, with a search for the band edges over many further k-points): 20 s on 16 vCPUs (AMD EPYC)."]}}